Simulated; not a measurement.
{"formula": "Sr2Co2O5", "space_group": "Cc", "property": "relaxed structure and ground state", "method": {"name": "r²SCAN+D4", "program": "dft", "in_general": "The crystal is relaxed with density functional theory in a plane-wave PAW code, using r²SCAN+D4, with spin. That is r²SCAN, a meta-GGA functional, with the D4 correction for dispersion forces. DFT starts from a learned potential's guess (PET-MAD or PET-OMat) where that lies near the starting structure, and from the starting structure too where the guess goes far. A few collinear magnetic orders are tried wherever a moment survives, and the relaxation keeps the starting symmetry unless such an order lowers it. All this is at 0 K, for perfectly ordered crystals, without zero-point energy, spin–orbit coupling or a Hubbard U. D4 adds an attraction between pairs of atoms, whose strength goes by their elements, their numbers of neighbours and their estimated charges, and a term for triples. For many elements the pairs' strength can change abruptly with the number of neighbours, which put steps of up to 40 meV per atom in the energies of their measured crystals as we scaled the cells. Such steps turned up with Be, Na, Mg, K, Ca, Cr, Mn, Fe, Co, Ni, Rb, Sr, Tc, Ru, Pd, In, Sn, Cs, Ba, Eu, Re, Os, Tl and Pb, though seldom with some of them. Smaller ones, of up to about 7 meV per atom, also turned up with some of the other elements, most often Mo and W."}, "notes": ["The dispersion term of r²SCAN+D4 can change abruptly with an atom's number of neighbours. As we scaled measured crystals' cells, this put steps of up to 9 meV per atom in the energies of some with Co, and of up to 14 meV per atom in the energies of some with Sr. We didn't check this crystal or its elements' references for such a step. One could make its cell and energy wrong."], "values": {"volume_Å3_per_atom": 13.2, "density_g_per_cm3": 5.21, "formation_energy_eV_per_atom": -2.132, "band_gap_eV": 0.64, "least_direct_gap_eV": 0.64, "magnetic_order": "antiferromagnetic", "net_spin_moment_μB_per_formula_unit": 0.0, "largest_atomic_spin_moment_μB": 2.7}, "structure": {"cell": {"a": 16.579, "b": 5.569, "c": 5.44, "beta": 108.87}, "sites": [["Sr", "4a", 0, 0.2389, 0], ["Sr", "4a", 0.2233, 0.259, 0.2216], ["Co", "4a", 0.1169, 0.2523, 0.6205], ["Co", "4a", 0.3607, 0.1926, 0.8307], ["O", "4a", 0.1052, 0.4824, 0.3686], ["O", "4a", 0.1184, 0.0127, 0.8534], ["O", "4a", 0.2507, 0.2925, 0.7636], ["O", "4a", 0.3605, 0.1107, 0.4919], ["O", "4a", 0.4675, 0.2979, 0.9851]], "relaxed_in": "r²SCAN+D4", "starting_structure": "a measured one from the Crystallography Open Database", "before_relaxation": {"space_group": "Ima2", "cell": {"a": 15.778, "b": 5.574, "c": 5.47}, "sites": [["Sr", "8c", 0.1116, 0.0102, 0], ["Co", "4a", 0, 0, 0.496], ["Co", "4b", 0.25, 0.563, 0.02], ["O", "4b", 0.25, 0.6284, 0.372], ["O", "8c", 0.0055, 0.7456, 0.249], ["O", "8c", 0.1425, 0.0376, 0.504]]}}, "measured": ["Measured at an unlisted temperature, in space group Ima2: a = 15.778 Å, b = 5.574 Å and c = 5.470 Å (Solid State Sciences 10, 1924, 2008; COD 1528661). The relaxed volume is 1.2% smaller. The relaxed crystal is less symmetric than the measured one: its cell's shape differs by strains of up to 0.4%, and its atoms are displaced by up to 0.14 Å."], "notes_on_the_results": {"notes": ["Relaxed Sr₂Co₂O₅: space group Cc, 18 atoms in the primitive cell, 13.20 Å³ per atom, 5.21 g/cm³", "The crystal began in space group Ima2 with 18 atoms in the primitive cell, and lost some of that symmetry.", "Neighbours: Sr1 and Sr2 have 9 O at 2.42 to 3.16 Å [1 more O at 3.58 to 3.63 Å]. Co1 has 6 O at 1.83 to 2.36 Å [CoO₆ octahedron, uneven bonds, angles 85 to 95°]. Co2 has 4 O (1 at 1.79, 1 at 1.83 and 2 at 1.90 Å) [CoO₄, with angles of 101 to 140°]. O1 has 2 Co at 1.84 and 2.05 Å (169° apart) and 4 Sr at 2.58 to 2.68 Å. O2 has 2 Co at 1.83 and 2.08 Å (178° apart) and 4 Sr (2 at 2.58 and 2 at 2.66 Å). O3 and O5 have 2 Co (1 at 1.79 to 1.83 and 1 at 2.11 to 2.36 Å) and 4 Sr at 2.51 to 3.16 Å. O4 has 2 Co at 1.90 Å (131° apart) and 2 Sr at 2.42 and 2.45 Å. The shortest Sr–Co distance is 3.17 Å, Co–Co 3.46 Å and Sr–Sr 3.50 Å.", "Formation energy: −2.132 eV per atom, from fcc Sr (space group Fm-3m, ferromagnetic in r²SCAN+D4, unlike the real metal; the moments lower it by about 8 meV per atom), ferromagnetic fcc Co (space group Fm-3m; r²SCAN+D4 puts this form 26 meV per atom lower than hcp Co) and O₂ molecules.", "Magnetism: antiferromagnetic, with no net moment. Spins are opposed in all of the Co2–Co2 pairs at 3.46 Å and in all of the Co1–Co2 pairs at 3.84 Å. The spins form (001) layers 1.1 to 1.5 Å apart, two up and two down. The pairs that O bridges at over 140° are Co–O–Co at 3.84 to 3.91 Å (155 to 178°), all opposed; and Co–O–Co at 4.04 Å (152°), all parallel. The moments within atomic spheres, whose radii are about 0.4 of each atom's shortest bond and so grow with it, are Co1 ±2.70, Co2 ±2.61, O2 ±0.16, O1 ±0.14, O3 ±0.14, O5 ±0.30 μB.", "This is the lowest state found from 17 collinear starts. On one structure close to the final one, rougher runs with fewer k-points give the states these energies in meV per Co, by the share of Co–Co pairs that are opposed: all at 3.46 Å, all at 3.89 Å and all at 3.94 Å, −99; none at 3.46 Å, none at 3.89 Å and all at 3.94 Å, −66; this order (all at 3.46 Å, all at 3.89 Å and half at 3.94 Å), −63; half at 3.46 Å, half at 3.89 Å and all at 3.94 Å, −56; parallel, 0. With each relaxed and with the full k-points, this state lies 84 meV per Co below parallel spins. The order that is lowest in the list ends 17.9 meV per Co above this one. The list leaves out further states, from −17.5 up. In the list, the states at −66, −56 and 0 are metals.", "Band gap (r²SCAN+D4): 0.64 eV, direct, at a point near k = (1.01, 0.32, −0.24). Here k is in the reciprocal axes of the conventional cell."]}, "run_times": {"this_calculation": ["r²SCAN+D4 single point, 3 runs (18 atoms): from 25 s (120 k-points, light settings) to 48 s (72 k-points, spin-polarised, light settings) on 4 vCPUs (Intel Xeon), summing to 2.0 min.", "r²SCAN+D4 single point, 23 runs (spin-polarised): from 9 s (18 atoms, 120 k-points, light settings) to 86 s (36 atoms, 64 k-points, light settings) on 16 vCPUs, summing to 12 min.", "r²SCAN+D4 relaxation, 4 runs (spin-polarised): from 34 s (18 atoms, 200 k-points, 5 steps) to 88 s (18 atoms, 120 k-points, 7 steps) on 16 vCPUs, summing to 4.5 min.", "r²SCAN+D4 single point (18 atoms, 72 k-points, spin-polarised, light settings): 65 s on 4 vCPUs (Intel Xeon).", "r²SCAN+D4 single point with band energies, 3 runs (18 atoms, 200 k-points, spin-polarised): from 43 s (bands at 30 k-points) to 2.0 min (bands at 92 k-points) on 16 vCPUs, summing to 4.2 min.", "Together these used 5.7 vCPU-hours."]}}